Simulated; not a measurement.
{"material": "amorphous SiO₂/largely crystalline HfO₂ with an oxide layer of 75% Ge and 25% Pm", "family": "dipole layers between amorphous silica and largely crystalline hafnia", "design": {"dopant": "Ge", "codopant": "Pm", "share": 25}, "added_cations_1e14_per_cm2": {"Ge": 5.44, "Pm": 1.81}, "method": "Learned potentials made this structure. NEP89 quenched the two films, and PET-MAD relaxed them, and then, with every mass set to 25 u, melted the middle of the stack at 5000 K, held it at 3200 K for 4.5 ps, cooled it to 1400 K in 9 ps and then to 100 K, and relaxed it. r²SCAN in our DFT code at 500 eV (PAW, Γ point, dipole correction) then relaxed it for up to 12 steps, towards 0.12 eV/Å. Atoms tagged 0 stayed where the potentials put them, and those tagged 2 moved as one body. The undoped stacks' and crystalline oxides' values were calculated beforehand in our DFT code, with the same PAW files. A threshold shift is the vacuum step of a blank, which is the same stack with a layer of HfO₂, less this stack's. The learned potential is poor for open 4f shells, so it melted La in place of Pm, and only the DFT relaxation tells the two apart. There Pm is trivalent, with its 4f electrons held in the core, so their levels are left out of the gap.", "check_against_measurements": "This method missed its check: for six elements, differences between mean shifts were 0.32 V off, where 0.25 was allowed and predicting no change gives 0.44. That supports a large change's direction, and not its size. The other quantities are unchecked. No measured shift was compared for Ge. No measured shift was compared for Pm.", "limits": "There is no silicon channel, gate metal or fixed charge, and the layer was put at the interface by hand. The potentials have no explicit long-range electrostatics. PET-MAD's energies favour large dipoles more than r²SCAN's do, so it probably exaggerates differences between layers. The slab's free faces can set its gap. The melt's height is fixed by an assumed volume for each oxide, which the added thickness mostly repeats.", "note": "This is one small glass. Its step scatters from glass to glass by 0.6 to 1.2 V, depending on the layer, so only the mean of many is a prediction. A state's shares are as our DFT code divides it among the atoms, and another division would give other shares.", "caution": "Some of these results are doubtful; see the notes after them.", "zero_of_the_shifts": "The blank only adds HfO₂ to HfO₂, which should shift nothing, yet its vacuum step lies 0.26 ± 0.05 V from that of the stack with no layer, for an unknown cause. So the zero of these shifts is unsure by about that much, and those from the blank were mostly more negative than the measured ones. This layer's mean shift is negative from the blank and positive from the stack with no layer, so the calculation doesn't show which way it moves a threshold.", "threshold_shift_of_all_cells_V": {"mean": -0.128, "standard_error": 0.075, "cells": 126, "mean_from_the_stack_with_no_layer": 0.147}, "r2SCAN": {"vacuum_step_hafnia_less_silica_eV": -0.686, "slab_gap_eV": 3.654, "highest_filled_state_shares": {"O": 0.94, "Si": 0.0, "Hf": 0.03, "Pm": 0.02, "Ge": 0.0}, "lowest_empty_state_shares": {"O": 0.59, "Si": 0.04, "Hf": 0.05, "Pm": 0.01, "Ge": 0.3}, "threshold_shift_V": -0.834, "largest_force_left_eV_per_angstrom": 0.11, "dopants": {"Ge": {"effective_coordination_number": 4.06, "oxygen_bond_angstrom": 1.765, "share_of_its_oxygens_on_Si": 0.38, "share_of_its_oxygens_on_Hf": 0.48}, "Pm": {"effective_coordination_number": 5.53, "oxygen_bond_angstrom": 2.317, "share_of_its_oxygens_on_Si": 0.08, "share_of_its_oxygens_on_Hf": 1.0}}, "Si_O_Si_bridges": 43, "oxygens_on_one_Si": 10, "O_O_bonds": 0}, "structure_from_the_learned_potentials": {"cell_angstrom": [10.5, 10.5, 29.0], "elements": "O Si O Si O O O Si O O Si Si O O Si Si O Si O Si O O O O O O Si O O Si Si O Si O O O O O O O O O Si O Si Si Si Si O O O O O O O O Si Si O O O O Si Si O O Si O O O O Si O O Hf O Hf O O O O O O O Hf Hf O Hf O O O O O O O O O O O Hf O Hf O O O Hf Hf O Hf O Hf O O O O Hf O O O O O Hf Hf Hf O Hf O Hf O O O O O Hf Hf O Hf Hf Hf O Hf O Hf O Pm O O O O Ge O Ge O Ge O O Ge O O O O Pm Ge Ge O O O", "tags": "10011010111001110001011000111001110010000001100101111000100010110011111012112111111111122212211122222221211122212221212122211111222121122221112211111111111111111111111", "positions_angstrom": [[4.282, 0.955, 14.011], [8.084, 5.656, 6.45], [2.458, 1.23, 7.646], [10.326, 2.242, 13.634], [4.01, 6.077, 9.768], [4.621, 7.228, 5.355], [2.526, 3.126, 9.681], [8.967, 0.831, 7.034], [3.927, 7.166, 12.138], [5.468, 8.206, 10.298], [3.083, 3.553, 11.128], [7.81, 8.662, 6.651], [7.625, 8.585, 8.284], [8.479, 7.163, 10.282], [3.05, 6.387, 11.046], [6.529, 9.1, 9.428], [8.011, 5.58, 8.078], [2.859, 3.557, 5.617], [8.404, 7.239, 6.123], [7.088, 6.057, 13.61], [5.014, 1.647, 7.092], [5.347, 1.112, 11.634], [3.032, 10.243, 11.957], [6.356, 9.006, 6.019], [0.539, 3.223, 7.814], [4.599, 8.04, 7.818], [5.826, 2.504, 10.992], [9.018, 4.632, 10.34], [9.186, 8.01, 12.574], [5.016, 5.669, 5.769], [3.93, 6.607, 8.244], [7.493, 9.496, 10.712], [1.229, 7.398, 9.043], [2.512, 4.974, 11.619], [9.648, 1.973, 6.085], [4.716, 5.544, 7.346], [1.127, 0.874, 10.152], [10.43, 6.488, 8.802], [6.643, 5.344, 5.685], [5.637, 10.237, 8.608], [2.336, 6.854, 8.002], [2.965, 3.714, 7.228], [6.07, 1.26, 8.239], [7.248, 2.954, 11.555], [5.324, 7.959, 11.909], [10.417, 3.417, 6.295], [4.815, 8.59, 6.289], [8.764, 8.525, 11.122], [9.85, 0.458, 8.328], [9.946, 9.548, 10.726], [3.503, 4.722, 19.165], [2.572, 2.42, 12.172], [1.763, 7.226, 10.573], [3.967, 4.629, 5.022], [7.546, 1.38, 7.592], [0.984, 8.976, 8.894], [4.469, 0.179, 12.619], [3.644, 0.997, 6.504], [3.87, 9.921, 6.074], [9.304, 4.615, 6.065], [4.694, 3.628, 11.248], [1.226, 3.705, 5.313], [8.984, 5.946, 9.35], [8.507, 3.949, 11.727], [8.76, 9.914, 6.246], [3.258, 1.998, 5.257], [0.188, 10.228, 9.476], [5.28, 9.306, 12.802], [5.966, 2.318, 9.416], [3.354, 10.029, 18.42], [0.581, 0.896, 13.027], [2.073, 2.758, 8.18], [8.087, 6.746, 14.701], [3.179, 9.207, 22.157], [0.043, 10.466, 15.765], [8.398, 7.796, 20.401], [1.426, 8.093, 22.442], [4.902, 2.477, 20.198], [4.7, 2.522, 16.225], [3.107, 4.358, 14.591], [1.535, 10.487, 20.026], [6.338, 4.742, 19.001], [3.025, 2.378, 18.207], [1.43, 4.74, 16.683], [3.212, 1.126, 19.863], [10.123, 6.76, 19.865], [1.462, 7.88, 20.307], [10.177, 0.18, 23.545], [8.426, 4.278, 23.971], [4.925, 4.277, 23.978], [1.16, 5.429, 19.717], [8.428, 1.472, 23.92], [1.429, 9.532, 23.969], [4.904, 7.647, 19.832], [10.243, 8.713, 14.938], [4.758, 5.127, 16.907], [10.176, 9.208, 22.156], [8.425, 9.53, 23.971], [4.926, 6.72, 23.921], [3.178, 5.427, 23.547], [10.174, 1.43, 21.96], [3.179, 0.177, 23.548], [1.424, 6.722, 23.914], [8.172, 2.609, 20.245], [1.423, 1.473, 23.917], [1.574, 3.833, 18.555], [8.143, 3.737, 18.436], [10.165, 3.235, 18.34], [6.677, 0.178, 23.547], [3.179, 3.958, 22.156], [8.425, 2.842, 22.445], [4.952, 10.359, 20.207], [6.673, 3.959, 22.157], [3.178, 1.431, 21.965], [4.927, 9.528, 23.974], [4.849, 3.501, 18.146], [6.671, 6.681, 21.965], [7.982, 3.477, 16.493], [6.674, 9.209, 22.155], [1.612, 2.667, 20.319], [10.176, 6.68, 21.961], [8.425, 8.093, 22.445], [6.675, 5.427, 23.549], [8.33, 9.201, 18.083], [6.582, 2.241, 18.19], [1.452, 9.135, 18.516], [10.122, 8.027, 18.333], [3.16, 2.207, 15.055], [1.429, 4.28, 23.971], [3.178, 6.681, 21.963], [4.93, 1.471, 23.923], [4.816, 8.423, 16.98], [8.428, 6.719, 23.915], [6.605, 1.066, 19.855], [6.876, 6.56, 19.652], [10.178, 3.956, 22.156], [4.927, 8.091, 22.446], [1.428, 2.842, 22.443], [10.178, 5.428, 23.544], [3.366, 6.884, 15.135], [3.006, 6.469, 19.828], [1.864, 9.062, 16.396], [4.926, 2.84, 22.448], [6.675, 1.433, 21.963], [7.071, 1.614, 15.889], [0.373, 6.049, 14.129], [9.662, 3.03, 12.386], [1.703, 1.16, 15.69], [6.357, 10.152, 18.162], [1.317, 4.849, 14.978], [2.608, 7.324, 18.066], [1.76, 0.906, 11.758], [0.924, 3.268, 14.285], [4.931, 9.212, 18.641], [9.426, 1.529, 14.752], [8.714, 5.489, 19.305], [9.642, 7.356, 14.135], [8.048, 5.036, 12.812], [7.176, 7.59, 18.061], [0.087, 10.45, 17.761], [8.303, 10.416, 19.68], [10.17, 1.306, 19.676], [3.216, 7.982, 16.495], [4.39, 5.446, 15.294], [5.802, 5.324, 14.269], [6.538, 7.099, 12.5], [8.473, 10.269, 16.414]]}, "structure_after_r2SCAN": {"cell_angstrom": [10.5, 10.5, 29.0], "elements": "O Si O Si O O O Si O O Si Si O O Si Si O Si O Si O O O O O O Si O O Si Si O Si O O O O O O O O O Si O Si Si Si Si O O O O O O O O Si Si O O O O Si Si O O Si O O O O Si O O Hf O Hf O O O O O O O Hf Hf O Hf O O O O O O O O O O O Hf O Hf O O O Hf Hf O Hf O Hf O O O O Hf O O O O O Hf Hf Hf O Hf O Hf O O O O O Hf Hf O Hf Hf Hf O Hf O Hf O Pm O O O O Ge O Ge O Ge O O Ge O O O O Pm Ge Ge O O O", "tags": "10011010111001110001011000111001110010000001100101111000100010110011111012112111111111122212211122222221211122212221212122211111222121122221112211111111111111111111111", "positions_angstrom": [[4.245, 1.118, 14.039], [8.084, 5.656, 6.45], [2.458, 1.23, 7.646], [10.248, 2.41, 13.666], [4.024, 6.104, 9.772], [4.621, 7.228, 5.355], [2.506, 3.138, 9.676], [8.967, 0.831, 7.034], [3.914, 7.203, 12.147], [5.451, 8.266, 10.316], [3.038, 3.581, 11.13], [7.81, 8.662, 6.651], [7.625, 8.585, 8.284], [8.482, 7.225, 10.276], [3.056, 6.416, 11.049], [6.531, 9.117, 9.434], [8.011, 5.58, 8.078], [2.859, 3.557, 5.617], [8.404, 7.239, 6.123], [7.008, 6.178, 13.645], [5.014, 1.647, 7.092], [5.268, 1.13, 11.622], [2.938, 10.316, 12.075], [6.356, 9.006, 6.019], [0.539, 3.223, 7.814], [4.599, 8.04, 7.818], [5.774, 2.514, 10.987], [8.932, 4.703, 10.374], [9.156, 8.097, 12.591], [5.016, 5.669, 5.769], [3.93, 6.607, 8.244], [7.489, 9.555, 10.699], [1.228, 7.402, 9.045], [2.493, 5.012, 11.606], [9.648, 1.973, 6.085], [4.716, 5.544, 7.346], [1.131, 0.884, 10.172], [10.43, 6.488, 8.802], [6.643, 5.344, 5.685], [5.637, 10.237, 8.608], [2.336, 6.854, 8.002], [2.965, 3.714, 7.228], [6.07, 1.26, 8.239], [7.187, 2.984, 11.551], [5.288, 8.04, 11.932], [10.417, 3.417, 6.295], [4.815, 8.59, 6.289], [8.748, 8.581, 11.134], [9.85, 0.458, 8.328], [9.945, 9.578, 10.727], [3.343, 5.075, 19.202], [2.496, 2.484, 12.185], [1.771, 7.248, 10.565], [3.967, 4.629, 5.022], [7.546, 1.38, 7.592], [0.984, 8.976, 8.894], [4.397, 0.264, 12.685], [3.644, 0.997, 6.504], [3.87, 9.921, 6.074], [9.304, 4.615, 6.065], [4.648, 3.643, 11.237], [1.226, 3.705, 5.313], [8.966, 5.987, 9.362], [8.404, 4.028, 11.758], [8.76, 9.914, 6.246], [3.258, 1.998, 5.257], [0.2, 10.24, 9.482], [5.198, 9.376, 12.837], [5.94, 2.318, 9.41], [3.17, 10.378, 18.49], [0.457, 1.034, 13.055], [2.073, 2.758, 8.18], [8.013, 6.865, 14.72], [2.994, 9.567, 22.205], [-0.074, 10.715, 15.852], [8.214, 8.173, 20.43], [1.241, 8.452, 22.49], [4.735, 2.834, 20.239], [4.648, 2.741, 16.254], [3.005, 4.594, 14.636], [1.344, 10.853, 20.108], [6.18, 5.08, 19.049], [2.883, 2.719, 18.233], [1.275, 4.975, 16.699], [3.033, 1.479, 19.92], [9.946, 7.121, 19.917], [1.277, 8.234, 20.358], [9.992, 0.54, 23.593], [8.24, 4.637, 24.019], [4.739, 4.636, 24.027], [0.98, 5.788, 19.719], [8.243, 1.831, 23.968], [1.244, 9.891, 24.017], [4.721, 8.004, 19.89], [9.994, 8.97, 15.009], [4.607, 5.401, 16.919], [9.991, 9.567, 22.204], [8.24, 9.889, 24.019], [4.741, 7.08, 23.97], [2.993, 5.787, 23.595], [9.988, 1.79, 22.008], [2.994, 0.536, 23.596], [1.238, 7.081, 23.962], [8.033, 2.958, 20.305], [1.237, 1.832, 23.966], [1.415, 4.158, 18.611], [8.008, 4.087, 18.499], [10.014, 3.527, 18.434], [6.492, 0.538, 23.595], [2.994, 4.317, 22.204], [8.24, 3.201, 22.493], [4.774, 10.719, 20.271], [6.488, 4.318, 22.206], [2.993, 1.79, 22.013], [4.742, 9.888, 24.022], [4.705, 3.832, 18.206], [6.486, 7.041, 22.013], [7.878, 3.818, 16.563], [6.489, 9.569, 22.203], [1.432, 3.008, 20.355], [9.991, 7.039, 22.009], [8.24, 8.452, 22.493], [6.49, 5.786, 23.597], [8.146, 9.534, 18.196], [6.453, 2.577, 18.252], [1.276, 9.505, 18.603], [9.948, 8.405, 18.393], [3.123, 2.407, 15.076], [1.244, 4.639, 24.019], [2.993, 7.04, 22.012], [4.745, 1.831, 23.972], [4.625, 8.786, 17.04], [8.243, 7.078, 23.963], [6.449, 1.416, 19.93], [6.7, 6.9, 19.702], [9.992, 4.315, 22.204], [4.741, 8.45, 22.494], [1.243, 3.201, 22.492], [9.992, 5.787, 23.592], [3.237, 7.192, 15.191], [2.819, 6.802, 19.884], [1.664, 9.361, 16.442], [4.74, 3.2, 22.496], [6.49, 1.792, 22.012], [6.977, 1.932, 16.06], [0.32, 6.293, 14.168], [9.59, 3.148, 12.391], [1.618, 1.397, 15.65], [6.195, 10.489, 18.252], [1.209, 5.039, 14.996], [2.431, 7.671, 18.128], [1.668, 0.967, 11.822], [0.84, 3.482, 14.246], [4.752, 9.558, 18.705], [9.323, 1.769, 14.805], [8.545, 5.858, 19.335], [9.55, 7.553, 14.204], [7.888, 5.071, 12.862], [6.977, 7.93, 18.12], [-0.02, 10.877, 17.838], [8.171, 10.813, 19.745], [10.008, 1.67, 19.755], [3.039, 8.296, 16.554], [4.248, 5.743, 15.311], [5.661, 5.558, 14.296], [6.535, 7.215, 12.492], [8.334, 10.606, 16.528]]}, "notes_on_the_results": {"known_limit": "Where our DFT code holds a lanthanide's 4f shell in the core, it uses pslibrary's PAW files with an added f projector. That projector was set by agreement with VASP, so a repeat in VASP isn't wholly independent. "}, "run_times": ["melt and quench of 2 cells with the learned potential PET-MAD, 64 runs (167 atoms): 2,065 to 4,726 s each on 4 vCPUs (AMD EPYC, Intel Xeon).", "r²SCAN relaxation in our DFT code, 127 runs (167 atoms): 105 to 1,175 s each on 16 vCPUs (AMD EPYC, Intel Xeon).", "HSE06 single point in our DFT code, 4 runs (167 atoms): 451 to 855 s each on 16 vCPUs (AMD EPYC)."]}